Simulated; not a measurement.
{"formula": "YIn(BO3)2", "space_group": "R-3", "property": "dielectric response", "method": {"name": "r²SCAN perturbation theory, at 0 K", "program": "dft", "known_error": "In our tests against measurements, in r²SCAN, electronic permittivities of main-group and closed-shell compounds were typically 4% too high (65 crystals), and static ones under 20 were 4% off (85, mostly measured at room temperature)."}, "notes": ["The indices and the reflectance, at normal incidence, hold well below the gap and above the vibrations, and the polarisability is by Clausius and Mossotti's relation. A single permittivity is a mean over directions, and the single index and the reflectance follow from the mean electronic permittivity. The principal indices are listed lowest first, and the birefringence is their spread.", "Tensors have x along a and y in the plane of a and b, and a Born tensor is that of the atom at its site's listed position, with a row for each direction of the field.", "The listed frequencies are harmonic, at Γ and transverse, with each degenerate set given once. Stability away from Γ wasn't calculated.", "The remaining notes are on the crystal's structure and ground state.", "The gap in r²SCAN is typically 20 to 30% too narrow, by our tests."], "structure": {"cell": {"a": 4.903, "c": 16.107}, "sites": [["Y", "3a", 0, 0, 0], ["In", "3b", 0, 0, 0.5], ["B", "6c", 0, 0, 0.245], ["O", "18f", 0.0096, 0.2855, 0.2469]], "relaxed_in": "r²SCAN", "starting_structure": "a calculated one, made by putting other elements into a structure from the Materials Project or the Crystallography Open Database and relaxing it with the learned potential PET-OMat"}, "values": {"static_permittivity": 11.1, "electronic_permittivity": 3.3, "ionic_permittivity": 7.8, "refractive_index": 1.82, "principal_refractive_indices": [1.755, 1.846, 1.846], "birefringence": 0.091, "reflectance_below_the_gap": 0.084, "electronic_polarisability_Å3_per_formula_unit": 11.6, "static_permittivity_tensor": [[11.6, 0, 0], [0, 11.6, 0], [0, 0, 10.1]], "electronic_permittivity_tensor": [[3.41, 0, 0], [0, 3.41, 0], [0, 0, 3.08]], "born_charges_e": [{"site": "Y", "mean": 3.96, "tensor": [[3.89, 0.1, 0], [-0.1, 3.89, 0], [0, 0, 4.11]]}, {"site": "In", "mean": 3.45, "tensor": [[3.47, -0.07, 0], [0.07, 3.47, 0], [0, 0, 3.42]]}, {"site": "B", "mean": 2.18, "tensor": [[2.93, 0.08, 0], [-0.08, 2.93, 0], [0, 0, 0.68]]}, {"site": "O", "mean": -1.96, "tensor": [[-2.01, 0.41, 0.43], [0.47, -2.39, 0.17], [0.4, 0.15, -1.48]]}], "infrared_active_frequencies_cm-1": [132, 166, 205, 247, 334, 370, 636, 725, 938, 1228], "permittivity_that_each_adds": [2.16, 1.73, 1.16, 0.01, 1.49, 0.46, 0.09, 0.14, 0.0, 0.55], "other_optical_frequencies_cm-1": [214, 267, 363, 463, 631, 750, 937, 1237], "highest_polar_longitudinal_frequency_cm-1": 1379}, "ground_state": {"method": "r²SCAN", "program": "dft", "energy_above_hull_meV_per_atom": 15, "magnetic_order": "none"}, "notes_on_the_results": {"notes": ["Of the 7.80 that the ions add to the mean permittivity, 2.16 comes from the vibration at 132 cm⁻¹ (kinetic energy 43% O, 38% Y and 17% In), 1.73 from that at 166 cm⁻¹ (72% O, 13% Y and 10% In) and 1.49 from that at 334 cm⁻¹ (72% O and 12% In). The polar vibrations' mean frequency, weighted by what each adds and taken over inverse squares, is 183 cm⁻¹.", "The lowest optical vibration's kinetic energy is 43% O, 38% Y and 17% In, and the highest one's 76% B and 24% O.", "The structure's symmetry forbids piezoelectricity."]}, "run_times": {"this_property": ["r²SCAN DFPT Γ-point phonons, permittivity and Born charges with their ground state (10 atoms, 98 k-points, further k-points of its own for the field's response): 14 s on 16 vCPUs (AMD EPYC)."]}}